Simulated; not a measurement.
{"reaction": "InMe2(SiH3) → InMe(SiH3) + Me", "what": "Loss of Me from dimethyl(silyl)indium as a radical, in the gas", "ligands": {"Me": "methyl", "SiH3": "silyl"}, "about": "Each species is calculated as one uncharged molecule in vacuum, in its lowest form found, whatever its form in a real solid, liquid or vapour. Molecules are chosen to fill series, and some have never been made.", "series": ["Loss of Me from MMe2(SiH3) as a radical, in the gas", "Loss of X from In(SiH3)X2 as a radical, in the gas", "Loss of Me from InMe2Z as a radical, in the gas"], "method": {"program": "Our DFT code, in Gaussian basis sets, with all electrons and scalar relativity (X2C).", "structures": "Shapes, conformers and spins were searched with the learned potential OrbMol-v2. The lowest few of each spin were then relaxed in PBE0-D3(BJ), which also gave the harmonic vibrations. That used x2c-TZVPPall on C and H, and the energies' basis on other atoms.", "energies": "Single points on those structures, each with a search for lower electronic states, in x2c-TZVPPall (quadruple zeta from K on) with added diffuse functions, and with no counterpoise correction. Open shells are unrestricted, and so is a singlet where that lowers it. Each species has the spin that is lowest in ωB97M-V, which is the main method. ωB97M(2) is a double hybrid.", "CCSD(T)": "On restricted Hartree–Fock orbitals, in x2c-TZVPPall, plus MP2's change on going to x2c-QZVPPall with added diffuse functions. Hf to Hg instead have cc-pwCVTZ-PP and cc-pwCVQZ-PP, with core potentials. The valence is correlated, with any shells just under it, and the rest is frozen. It isn't extrapolated to a complete basis.", "ωB97M-V in PySCF": "A repeat in a second code, PySCF, on the same structures, in def2-TZVPPD, which has core potentials beyond Kr and otherwise no relativity.", "thermal_terms": "An ideal gas at 1 bar, of rigid rotors with PBE0-D3(BJ)'s unscaled harmonic vibrations. The entropy of modes under about 100 cm⁻¹ is damped by Grimme's formula. Only one conformer counts, so entropies and free energies of floppy molecules are rough. All the methods share these terms, and the spin–orbit shift.", "charges_and_bond_orders": "Intrinsic charges and spin populations come from our DFT code's own form of intrinsic atomic orbitals, and bond orders are Wiberg–Mayer indices in similar orbitals.", "spin_orbit_coupling": "Its shift is that of self-consistent two-component PBE0, in a triple-zeta basis with spin–orbit core potentials on heavy atoms. A light degenerate radical has its first-order lowering instead, and a free F, Cl or Br atom has its hydride's shift plus that lowering (an atom's from our DFT code's built-in PBE atom)."}, "check_against_measurements": "This reaction counts as unchecked, as the check had too few cases like it. On 36 measured main-group bond enthalpies (nearly all to H, halogens or alkyls, and none of them to Ga or In), ωB97M-V is off by a mean of 10 kJ/mol (3.1%), and passes the marks that were set beforehand.", "check_of_the_search": "Of 139 random reactions that were searched again, with 2.5 times the effort and other random starts, 0 of 263 species and 2 of 32 saddles came out over 4 kJ/mol lower. The largest fall in a barrier was 41 kJ/mol (13%). The reaction enthalpies moved by a mean of 0.1 kJ/mol (0.04%). That leaves out 1 whose repeat hadn't ended.", "products_less_reactants": {"enthalpy_at_298_K_kJ_per_mol": {"ωB97M-V": 265.5, "PBE0-D3(BJ)": 252.4, "r²SCAN-D4": 235.6, "ωB97M(2)": 266.6, "CCSD(T)": 260.7, "ωB97M-V in PySCF": 264.7}, "agreement": "The 6 values agree on its sign. They span 31 kJ/mol, or 12% of ωB97M-V's.", "its_parts_kJ_per_mol": {"ωB97M-V electronic energy": 278.5, "spin–orbit shift": -0.1, "PBE0-D3(BJ) zero-point energy": -16.3, "heating to 298 K": 3.4}, "PBE0-D3(BJ)_entropy_at_298_K_J_per_mol_K": 149, "ωB97M-V_Gibbs_energy_at_1_bar_kJ_per_mol": {"298 K": 221, "500 K": 189, "700 K": 157}, "D3(BJ)_dispersion's_part_of_PBE0's_value_kJ_per_mol": 4.9}, "the_broken_bond_in_PBE0-D3(BJ)": {"ligand": "Me", "distances_Å": {"In–C": 2.164}, "bond_order": 0.86, "relaxed_force_constant_N_per_m": 185, "ligand's_intrinsic_charge_e": -0.32, "ligand's_Bader_charge_e": -0.4, "electronic_energy_to_part_the_unrelaxed_fragments_kJ_per_mol": 300, "their_relaxation_afterwards_kJ_per_mol": {"the rest": -2, "the ligand": -34}}, "ceilings_on_the_rate": {"method": "A rough ceiling, as no path was searched: the equilibrium constant, times the rate at which the two products would rejoin if every collision of hard spheres 5 Å across did so, and at most kT/h. A barrier to rejoining, a change of spin or the need to line up makes the real rate lower, perhaps by powers of ten. It's the forward rate alone, in the high-pressure limit, so a small molecule at a reactor's pressure can be far slower, and a surface far faster. The rates aren't checked against measurements, and an error of 10 kJ/mol changes one 8-fold at 300 °C. The methods share their entropies, whose error can be tenfold too, and isn't in the spread.", "200 °C": {"log10_of_the_rate_per_s": {"ωB97M-V": -11.3, "PBE0-D3(BJ)": -9.9, "r²SCAN-D4": -8.0, "ωB97M(2)": -11.5, "CCSD(T)": -10.8}, "spread_across_methods_in_powers_of_ten": 3.4, "in_ωB97M-V": {"set_by": "the products' parting", "ΔH_kJ_per_mol": 265, "log10_of_the_prefactor_of_exp(−ΔH/RT)_per_s": 17.9}}, "300 °C": {"log10_of_the_rate_per_s": {"ωB97M-V": -6.2, "PBE0-D3(BJ)": -5.0, "r²SCAN-D4": -3.5, "ωB97M(2)": -6.3, "CCSD(T)": -5.8}, "spread_across_methods_in_powers_of_ten": 2.8, "in_ωB97M-V": {"set_by": "the products' parting", "ΔH_kJ_per_mol": 265, "log10_of_the_prefactor_of_exp(−ΔH/RT)_per_s": 17.9}}, "400 °C": {"log10_of_the_rate_per_s": {"ωB97M-V": -2.6, "PBE0-D3(BJ)": -1.6, "r²SCAN-D4": -0.3, "ωB97M(2)": -2.7, "CCSD(T)": -2.2}, "spread_across_methods_in_powers_of_ten": 2.4, "in_ωB97M-V": {"set_by": "the products' parting", "ΔH_kJ_per_mol": 264, "log10_of_the_prefactor_of_exp(−ΔH/RT)_per_s": 17.9}}}, "species": [{"species": "InMe2(SiH3)", "name": "dimethyl(silyl)indium", "formula": "C2H9InSi", "spin": "singlet", "starts_relaxed": {"by the learned potential": 16, "by DFT, until clearly higher": 1}, "in_PBE0-D3(BJ)": {"bonds_to_the_centre": [{"ligand": "Me", "count": 2, "distances_Å": {"In–C": 2.164}, "bond_order": 0.86, "relaxed_force_constant_N_per_m": 185, "ligand's_intrinsic_charge_e": -0.32}, {"ligand": "SiH3", "count": 1, "distances_Å": {"In–Si": 2.586}, "bond_order": 0.92, "relaxed_force_constant_N_per_m": 114, "ligand's_intrinsic_charge_e": -0.16}], "angles_degrees": {"C–In–C": [117], "C–In–Si": [120, 122]}, "centre's_charge_e": {"intrinsic": 0.8, "Bader": 0.99}, "dipole_moment_D": 1.02, "highest_filled_level_eV": -6.87, "orbital_gap_eV": 5.31, "zero_point_energy_kJ_per_mol": 247.2, "entropy_at_298_K_J_per_mol_K": 406, "strongest_harmonic_infrared_bands_[cm⁻¹,km/mol]": [[742, 115], [852, 255], [2180, 91], [2189, 97], [2198, 107]], "atoms_Å": "In 0.000 0.000 0.000; C 0.478 -1.025 -1.845; H -0.379 -1.006 -2.519; H 1.302 -0.506 -2.341; H 0.776 -2.059 -1.672; C -0.994 1.915 -0.153; H -0.399 2.590 -0.771; H -1.153 2.375 0.821; H -1.961 1.785 -0.644; Si 0.615 -1.051 2.281; H 0.315 -0.172 3.445; H 2.066 -1.391 2.348; H -0.131 -2.326 2.490"}}, {"species": "InMe(SiH3)", "name": "methyl(silyl)indium", "formula": "CH6InSi", "spin": "doublet", "⟨S²⟩_in_ωB97M-V": 0.754, "starts_relaxed": {"by the learned potential": 16, "by DFT, until clearly higher": 2}, "in_PBE0-D3(BJ)": {"bonds_to_the_centre": [{"ligand": "Me", "count": 1, "distances_Å": {"In–C": 2.187}, "bond_order": 0.89, "relaxed_force_constant_N_per_m": 161, "ligand's_intrinsic_charge_e": -0.3}, {"ligand": "SiH3", "count": 1, "distances_Å": {"In–Si": 2.633}, "bond_order": 0.94, "relaxed_force_constant_N_per_m": 90, "ligand's_intrinsic_charge_e": -0.13}], "angles_degrees": {"C–In–Si": [122]}, "centre's_charge_e": {"intrinsic": 0.43, "Bader": 0.56}, "centre's_intrinsic_spin_population": 0.73, "dipole_moment_D": 1.03, "highest_filled_level_eV": -5.02, "orbital_gap_eV": 2.55, "zero_point_energy_kJ_per_mol": 152.7, "entropy_at_298_K_J_per_mol_K": 360, "strongest_harmonic_infrared_bands_[cm⁻¹,km/mol]": [[465, 38], [831, 369], [934, 76], [2168, 122], [2193, 177]], "atoms_Å": "In 0.000 0.000 0.000; C 1.116 0.257 -1.863; H 2.020 0.832 -1.650; H 1.410 -0.727 -2.235; H 0.528 0.772 -2.620; Si 1.014 -1.248 2.085; H 1.054 -0.306 3.240; H 2.386 -1.812 1.918; H 0.111 -2.371 2.465"}}, {"species": "Me", "name": "methyl radical", "formula": "CH3", "smiles": "[CH3]", "spin": "doublet", "⟨S²⟩_in_ωB97M-V": 0.753}], "run_times": ["search over shapes, conformers and spins, with the learned potential OrbMol-v2, 3 runs (4 to 13 atoms): 14 to 44 s each on 4 vCPUs (AMD EPYC).", "PBE0-D3(BJ) relaxations and vibrations, in our DFT code, 3 runs (4 to 13 atoms): 14 to 302 s each on 4 vCPUs (AMD EPYC, Intel Xeon).", "single points in four functionals, with PBE0's charges and bond orders, in our DFT code, 3 runs (4 to 13 atoms): 15 to 109 s each on 4 vCPUs (AMD EPYC).", "PBE0 single points without and with spin–orbit coupling, in our DFT code, 3 runs (4 to 13 atoms): 3 to 44 s each on 4 vCPUs (AMD EPYC).", "CCSD(T) in a triple-zeta basis, and MP2 in a quadruple-zeta one, in our DFT code (13 atoms): 44 s on 16 vCPUs (AMD EPYC).", "CCSD(T) in a triple-zeta basis, and MP2 in a quadruple-zeta one, in our DFT code (9 atoms): 89 s on 8 vCPUs (Intel Xeon).", "CCSD(T) in a triple-zeta basis, and MP2 in a quadruple-zeta one, in our DFT code (4 atoms): 4 s on 4 vCPUs (AMD EPYC).", "PBE0-D3(BJ) single points of the two unrelaxed fragments, in our DFT code (9 atoms): 11 s on 4 vCPUs (AMD EPYC)."]}